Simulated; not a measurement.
{"material": "amorphous Bi₅₅Zr₂₃Ta₂₂ oxide", "nominal_atomic_percent": {"Bi": 19.4, "O": 64.73, "Ta": 7.76, "Zr": 8.11}, "how_its_cells_were_made": "The learned potential PET-MAD-S 1.6 cooled 6 melts of about 101 atoms (starting temperature 3600 to 4500 K) at 79 to 99 K/ps, with its pressure corrected to DFT's, to 45% of their starting temperature, and then to 300 K in a few ps. VASP, in r²SCAN+rVV10 without spin, then relaxed each glass's atoms and volume at 0 K. Springs kept the hot anions from pairing. So fast a quench leaves more disorder than a real glass has, and the composition may really crystallise or unmix.", "cell": "Number 2 of 6. One cell's values scatter about the glass's.", "atoms_in_the_cell": {"Bi": 20, "O": 66, "Ta": 8, "Zr": 8}, "structure": {"method": "A learned potential's quench, last relaxed in r²SCAN+rVV10 by our DFT code.", "cubic_cell_side_angstrom": 11.54, "positions_angstrom": {"Bi": [[3.52, 4.16, 7.27], [3.76, 7.84, 11.46], [1.93, 3.0, 4.18], [10.7, 6.35, 4.26], [5.7, 10.71, 11.01], [0.83, 10.35, 10.51], [1.46, 0.92, 7.13], [5.08, 1.28, 5.18], [8.68, 9.97, 1.61], [3.11, 11.44, 2.26], [6.8, 4.38, 5.73], [10.92, 7.3, 0.17], [7.06, 6.85, 2.8], [6.21, 1.85, 8.67], [9.85, 4.16, 11.45], [5.22, 3.69, 2.19], [1.68, 2.91, 10.85], [0.75, 8.41, 6.65], [3.52, 6.49, 4.61], [8.58, 6.12, 8.0]], "O": [[9.47, 3.76, 4.74], [0.48, 2.49, 5.75], [8.57, 7.13, 4.31], [2.89, 1.56, 5.56], [0.51, 10.28, 3.11], [6.84, 5.46, 11.16], [5.38, 7.57, 3.9], [8.75, 2.75, 7.65], [9.36, 0.39, 2.7], [10.96, 3.23, 9.85], [6.94, 9.74, 5.35], [9.57, 1.23, 5.24], [4.01, 5.81, 8.61], [1.28, 5.03, 11.22], [0.06, 2.91, 0.78], [8.38, 2.85, 10.54], [5.45, 7.31, 9.86], [1.69, 3.87, 8.73], [1.11, 7.77, 4.57], [10.82, 4.54, 7.14], [7.31, 7.37, 6.7], [3.69, 5.18, 2.86], [11.09, 7.61, 2.52], [4.02, 5.69, 11.51], [10.36, 7.54, 6.13], [2.46, 10.29, 8.05], [4.92, 5.67, 6.08], [0.91, 9.02, 0.77], [0.52, 10.98, 5.95], [8.3, 7.73, 9.3], [10.67, 8.94, 10.36], [6.96, 2.24, 2.26], [0.12, 1.35, 3.18], [5.65, 8.22, 0.75], [7.07, 2.39, 4.87], [7.19, 9.13, 2.79], [5.06, 11.36, 3.04], [3.79, 8.14, 6.83], [6.46, 4.81, 3.64], [4.86, 3.41, 9.64], [6.02, 1.3, 10.85], [3.09, 9.38, 2.94], [10.91, 1.54, 7.68], [10.38, 5.84, 9.73], [4.3, 2.6, 3.68], [0.88, 5.02, 2.65], [1.0, 6.61, 7.96], [8.12, 0.19, 9.13], [8.85, 7.33, 0.75], [0.67, 0.33, 0.49], [9.62, 9.75, 4.5], [2.4, 7.15, 1.63], [6.57, 5.41, 8.45], [3.73, 10.75, 0.41], [2.86, 3.35, 1.15], [7.85, 9.53, 10.95], [7.05, 11.24, 1.08], [5.39, 3.0, 6.68], [4.82, 0.36, 7.9], [9.34, 2.75, 1.7], [9.56, 0.71, 0.06], [2.37, 4.72, 5.43], [4.29, 10.39, 5.48], [9.09, 9.52, 7.31], [5.61, 9.26, 8.23], [10.69, 11.23, 9.42]], "Ta": [[2.22, 5.18, 1.46], [10.87, 1.3, 1.45], [8.49, 8.76, 5.7], [10.15, 2.79, 6.34], [5.27, 5.19, 10.05], [4.18, 10.1, 7.34], [0.24, 5.06, 8.64], [1.25, 8.65, 2.67]], "Zr": [[9.05, 9.88, 9.29], [5.39, 7.25, 7.71], [10.83, 11.34, 4.42], [7.71, 1.58, 0.54], [8.59, 2.24, 3.63], [5.48, 9.62, 3.93], [7.23, 7.51, 11.03], [9.66, 1.54, 9.27]]}}, "density": {"method": "The volume that VASP's r²SCAN+rVV10 gave after the learned potential's quench.", "known_error": "It was 4% from the measured density (root mean square) in 45 oxide glasses and dense films.", "g_per_cm3": 8.01}, "thermal_conductivity": {"method": "Calculated by the harmonic theory of Allen and Feldman, in r²SCAN+rVV10 without spin, by our plane-wave PAW DFT code. That relaxed the cell's atoms again at its volume, to 0.003 eV/Å, and found its force constants by perturbation theory, at 500 eV and Γ. They were interpolated to 4×4×4 wavevectors, with the long-ranged forces of the Born charges. A mode's diffusivity sums its couplings to the others by the heat flux, and we gave that sum's delta function a Gaussian's standard deviation of 0.91 meV, which is four spacings of the lower half of the modes. The modes have Bose–Einstein statistics, and the structure is frozen at every temperature. Anharmonicity, the long free paths of sound waves, any electrons' heat and a film's interfaces are left out.", "known_error": "It usually reads low, and it failed its check on films. For about 55 bulk oxide glasses at room temperature, it gave a median 0.8 of the measured value, and 0.65 to 1.1 for eight in ten. About a quarter of those were measured as diffusivities, which we multiplied by our own heat capacities. For 19 oxide and nitride films the median was 0.8 too, but that range was 0.5 to 1.6, and it predicted the changes between one laboratory's films no better than assuming none. In–Zn and In–Ga–Zn oxides read 0.45 to 0.75, and no oxide of Hf or Zr could be checked. Other temperatures are nearly unchecked, and the cold values can be much lower still, as Si₃N₄'s was at 100 K.", "at_300_k_w_per_m_k": 0.576, "along_x_y_and_z_at_300_k_w_per_m_k": [0.541, 0.56, 0.627], "by_temperature_w_per_m_k": {"100 K": 0.29, "150 K": 0.396, "200 K": 0.477, "250 K": 0.535, "300 K": 0.576, "400 K": 0.627, "500 K": 0.655, "600 K": 0.671}}, "dielectric_response": {"method": "Perturbation theory in r²SCAN+rVV10 by our DFT code, on a shifted 2×2×2 mesh, with the ions' part from the harmonic modes at Γ. One soft mode can dominate that part in a cell.", "known_error": "These weren't themselves checked against measurements. In 356 oxide cells both constants were a median 2% above those of a method in VASP, whose static constant erred by about 25% against measured oxides. That one was 1.6 to 1.8 times too high for five of nine films with much La or Zr, and only 0.4 to 0.6 of the four highest measured constants, those of Nb₂O₅, SrTa₂O₆, LaLuO₃ and a bismuth borate.", "electronic_dielectric_constant": 5.02, "static_dielectric_constant": 25.9, "mean_born_charges_e": {"Bi": 4.18, "O": -2.63, "Ta": 6.01, "Zr": 5.2}}, "run_times": ["r²SCAN+rVV10 relaxation, perturbation theory with a field and Allen–Feldman sums in our DFT code (102 atoms): 585 s on 16 vCPUs (AMD EPYC)."]}